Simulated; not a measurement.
{"formula": "Y6AmO12", "space_group": "R-3", "property": "orbital make-up of the electronic states", "method": {"name": "r²SCAN, with Löwdin's projections of the states", "program": "our DFT code", "known_error": "In our tests on 61 crystals, our DFT code and VASP agreed within 0.05 eV on a centre and 1 point on a share nine times in ten, but another choice of orbitals often changes a share by 10 to 60% of itself, and typically moves a centre by 0.1 eV, or by 0.3 for an early metal's d and 0.7 for a metal's p."}, "notes": ["Our DFT code projects the states on free atoms' orbitals, made orthogonal by Löwdin's method, and our own script averages over energy, so counts and shares are approximate.", "A shell's centre is the mean energy of the middle 80% of its filled states, over all its element's atoms, and its marks are the means around their 10% and 90% points. Its count includes its share of the bonds, so a formally empty shell has one too.", "What a shell has below the lowest energy that is counted, as in the 2s bands of N, O and F, is left out, so its count can be short.", "Energies are from the valence-band top, and states are counted down to −12 eV. A shell may have gaps between its marks, so its centre is a mean and needn't be a level. Weight in a distant band can pull a mark far out, and the centre too.", "In reality the 5f states of Am are much changed by spin–orbit coupling and by correlation, which are left out, so their figures are only a rough guide.", "The shares of the highest filled and the lowest empty state are means over any states that are degenerate with them. Those within 0.3 eV can differ, since a flatter band nearby can outweigh that state.", "The rest of the states lies in shells that aren't named, such as most elements' outer s, or in no orbital, as between the atoms. Most metals' empty p shells aren't projected on, so their neighbours' counts and shares take in part of that weight.", "The d shells of Y and Am are wide enough to take in part of the neighbours' states, so their weight in the filled states can be too high.", "The remaining notes are on the crystal's structure and ground state.", "Nearly all the compounds of Am from which the hull is built are copies of like elements' compounds, so a missing competing phase is likelier than usual.", "A partly filled 5f shell has several states in r²SCAN, and a calculation can end in one that is up to 0.1 eV per atom above the lowest, with another gap and another ranking of the magnetic orders. In our tests against measurement, r²SCAN bound trivalent americium too weakly, by about 0.8 eV for each Am atom, and tetravalent by 0.4. So it can make americium divalent where it really isn't.", "r²SCAN puts the filled 5f levels of americium too high and the empty ones too low, so the real gap may be much wider than r²SCAN's, as it was by 1.5 to 2 eV in our tests of three dioxides.", "r²SCAN can choose the wrong magnetic order, or give one to a crystal that really has none."], "caution": "The crystal's structure or ground state is in some doubt; see the notes after the results.", "values": {"filled_shells": {"Y 4d": {"electrons_per_atom": 1.2, "centre_eV": -2.31, "lower_mark_eV": -3.5, "upper_mark_eV": -1.1}, "Am 6d": {"electrons_per_atom": 1.5, "centre_eV": -3.45, "lower_mark_eV": -3.9, "upper_mark_eV": -2.2}, "Am 5f": {"electrons_per_atom": 5.7, "centre_eV": -1.65, "lower_mark_eV": -3.1, "upper_mark_eV": -0.1}, "O 2p": {"electrons_per_atom": 4.8, "centre_eV": -1.92, "lower_mark_eV": -3.4, "upper_mark_eV": -0.6}}, "shares_within_0.3_eV_of_the_valence_band_top_percent": {"O 2p": 70, "Am 5f": 25, "Y 4d": 3, "the rest": 3}, "shares_within_0.3_eV_of_the_conduction_band_bottom_percent": {"Am 5f": 67, "O 2p": 29, "Y 4d": 1, "the rest": 2}, "shares_of_the_highest_filled_state_percent": {"O 2p": 56, "Am 5f": 41, "Y 4d": 2, "the rest": 2}, "shares_of_the_lowest_empty_state_percent": {"Am 5f": 71, "O 2p": 25, "Y 4d": 1, "the rest": 3}, "other_spins_edge_below_the_valence_band_top_eV": 0.21, "other_spins_edge_above_the_conduction_band_bottom_eV": 1.55, "top_and_bottom_have_opposite_spins": false}, "structure": {"cell": {"a": 9.89, "c": 9.399}, "sites": [["Y", "18f", 0.0393, 0.2523, 0.642], ["Am", "3a", 0, 0, 0], ["O", "18f", 0.0312, 0.2219, 0.3992], ["O", "18f", 0.0398, 0.1968, 0.8875]], "relaxed_in": "r²SCAN", "starting_structure": "a guess, made by putting other elements into another crystal's structure, with its cell estimated from like compounds, by learned potentials and a fit to DFT's volumes"}, "ground_state": {"method": "r²SCAN", "program": "our DFT code", "energy_above_hull_meV_per_atom": 0, "magnetic_order": "ferromagnetic", "kind_of_order_is_decided_in_this_method": false}, "notes_on_the_results": {"notes": ["The remaining notes are on the crystal's structure and ground state.", "The ground state's moments on americium are the spins alone, without the orbital moments that spin–orbit coupling brings. The real moments on americium, and their order, may be quite different, or they may vanish.", "The magnetic order is undecided, since the lowest states are too close to rank with confidence.", "The gap depends on the order: in r²SCAN and on the same k-points, another state, with opposed spins and no net moment, has a gap that is 0.13 eV wider."]}, "run_times": {"this_property": ["Our DFT code, r²SCAN single point with density of states (19 atoms, 5×5×5 k-mesh, 9×9×9 k-mesh for the density of states, spin-polarised): 31 s on 16 vCPUs (AMD EPYC)."]}}